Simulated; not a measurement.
{"formula": "GaSbO3", "space_group": "R-3", "property": "electric field gradients and quadrupole couplings", "method": {"name": "r²SCAN+rVV10", "program": "dft", "known_error": "In our tests on 74 crystals, 83 quadrupole couplings of various elements lay typically 10% from the measured ones, and within 25% four times in five, though small ones can be far off."}, "notes": ["The gradients are for atoms at rest. Vzz is the tensor's principal value of largest size. A coupling is the size of eQVzz/h, for the isotope's tabulated quadrupole moment Q (Stone, IAEA, INDC(NDS)-0833, 2021).", "Spin–orbit coupling is left out, which can move the gradients at and beside Sb. In our tests it moved some heavy elements' by next to nothing, and Bi's in Bi₂Se₃ by over half.", "The remaining notes are on the crystal's structure and ground state.", "The gap in r²SCAN+rVV10 is typically 20 to 30% too narrow, by our tests."], "caution": "Some of these results are doubtful; see the notes after them.", "structure": {"cell": {"a": 5.007, "c": 20.246}, "sites": [["Ga", "6c", 0, 0, 0.1667], ["Sb", "6c", 0, 0, 0.3995], ["O", "18f", 0.0004, 0.3464, 0.5537]], "relaxed_in": "r²SCAN+rVV10", "starting_structure": "a calculated one from the Open Quantum Materials Database"}, "values": {"sites": {"Ga": {"Vzz_1e21_V_per_m2": 0.85, "asymmetry": 0.0, "isotope": "69Ga", "quadrupole_coupling_size_MHz": 3.53, "highest_NQR_line_MHz": 1.76}, "Sb": {"Vzz_1e21_V_per_m2": -35.4, "asymmetry": 0.0, "Vzz_axis": "along c", "isotope": "121Sb", "quadrupole_coupling_size_MHz": 465, "highest_NQR_line_MHz": 140}, "O": {"Vzz_1e21_V_per_m2": 8.7, "asymmetry": 0.91, "isotope": "17O", "quadrupole_coupling_size_MHz": 5.39, "highest_NQR_line_MHz": 1.45}}}, "ground_state": {"method": "r²SCAN+rVV10", "program": "dft", "energy_above_hull_meV_per_atom": 23, "magnetic_order": "none"}, "notes_on_the_results": {"notes": ["By Löwdin's projections, Sb's p orbital along the axis of Vzz holds 0.92 electrons, and the two across it 0.50 each on average. These counts move charge from anions to cations, so they compare only between sites with like neighbours, and to about 0.03 electron. In our tests such counts followed large changes of a gradient, but not always those of about 10%.", "Where the asymmetry is near 1, Vzz's sign and axis say little."]}, "run_times": {"this_property": ["r²SCAN+rVV10 single point with electric field gradients (10 atoms, 320 k-points): 14 s on 4 vCPUs (AMD EPYC).", "r²SCAN+rVV10 single point (10 atoms, 320 k-points): 17 s on 4 vCPUs (AMD EPYC).", "Together these used 2.1 vCPU-minutes."]}}